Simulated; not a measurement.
{"formula": "V3Co3Ga2", "space_group": "R3m", "property": "magnetocrystalline anisotropy and orbital moments", "method": {"name": "r²SCAN with spin–orbit coupling, in the projected form, by second variation, summed by tetrahedra", "program": "dft", "known_error": "On 20 ferromagnetic metals in our tests, given their measured structures and orders, it had the measured easy direction for 16 and the anisotropy constant within a factor of two for 10, but another order can reverse its sign. r²SCAN has no unique form for spins that can tilt. On 60 random magnets with small cells, in the DFT code but with smearing, older PAW data and coarser k-meshes, the spin–orbit part in its multicollinear form, which we trust less, differed from the projected form's by a median of 21%, and had the other sign for 6. In the projected form, second variation came within 10% of self-consistent runs for 56 of the 58 of those that had both."}, "notes": ["The anisotropy is for 0 K, and includes the dipolar energy. We haven't tested the orbital moments against measurements.", "The remaining notes are on the crystal's structure and ground state.", "r²SCAN puts the magnetic metals Cr, Fe and Co too low in energy beside many of their compounds, so one that has been made can seem unstable, most of all where that element is among its competing phases.", "r²SCAN can give a metal moments that are too large, or that the real one lacks, and can choose the wrong order.", "r²SCAN's large moments on V made several metals' volumes over 5% too large in our tests."], "values": {"anisotropy_constant_MJ_per_m3": -0.16, "anisotropy_energy_meV_per_magnetic_atom": -0.019, "easy_plane_at_right_angles_to": "c", "direction_is_clear_of_the_k_point_error": true, "orbital_moments_μB": {"spins along c": {"V1": 0.005, "V2": -0.008, "V3": 0.013, "Co1": 0.015, "Co2": 0.036, "Co3": 0.043}, "spins along a": {"V1": 0.001, "V2": -0.007, "V3": 0.005, "Co1": 0.021, "Co2": 0.041, "Co3": 0.049}}}, "structure": {"cell": {"a": 4.107, "c": 20.147}, "sites": [["V", "3a", 0, 0, 0], ["V", "3a", 0, 0, 0.1262], ["V", "3a", 0, 0, 0.5035], ["Co", "3a", 0, 0, 0.3772], ["Co", "3a", 0, 0, 0.6245], ["Co", "3a", 0, 0, 0.8711], ["Ga", "3a", 0, 0, 0.2538], ["Ga", "3a", 0, 0, 0.7453]], "relaxed_in": "r²SCAN", "starting_structure": "a calculated one from the Alexandria database"}, "ground_state": {"method": "r²SCAN", "program": "dft", "energy_above_hull_meV_per_atom": 67, "magnetic_order": "antiferromagnetic", "kind_of_order_is_decided_in_this_method": false}, "notes_on_the_results": {"notes": ["In the calculated order, spins are parallel out to 2.52 Å, and opposed in all of the V1–V2 pairs at 2.54 Å and in none of the Co3–V1 pairs at 2.60 Å. That leaves out the V atoms with smaller moments. An element's sites are numbered as they come in the structure. The real crystal's pattern can be another.", "Spin–orbit coupling is added to the collinear state by second variation. In r²SCAN the spin moments within atomic spheres are V1 ±0.53, V2 ±1.56, V3 ±0.20, Co1 ±0.65, Co2 ±1.34, Co3 ±1.41 μB. The magnetic atoms are taken to be those of V1, V2, Co1, Co2 and Co3.", "The spins lie in the plane at right angles to c. Along c they cost 0.0191 meV per magnetic atom more, so K = −0.156 MJ/m³, to within about 0.010 from the k-points and how they are summed.", "In meV per magnetic atom, the energy along a less that along c is made of +0.0002 from spin–orbit coupling in second variation with smearing, +0.0026 from removing the smearing and −0.0219 from the dipolar fields between the atoms (without a sample's shape). Half the change in each element's spin–orbit energy is V −0.0040, Co +0.0013, Ga +0.0028. That splits what two elements cause together equally between them, and would add up to the first part if second order were exact. The shares leave out what removing the smearing adds, so they are at best a rough guide to which element causes the anisotropy.", "Orbital moments are means over a site's atoms, projected on orthogonalised (Löwdin) atomic orbitals, in second variation, and positive where parallel to the atom's spin.", "The dipolar part is summed over the spin density of the run without spin–orbit coupling. It leaves out each atom's field on itself, taking an atom to be all the points that lie nearest to it. With touching spheres as the atoms, it would be −0.0222 meV per magnetic atom, in place of −0.0219.", "In its projected form, r²SCAN sees the spin density only along the direction that is being tested, so a tilt of the spins away from that direction has no exchange field.", "The finest k-mesh has 2,048 points. The directions' energies are summed on it by tetrahedra, which have no smearing but converge more slowly with the k-mesh. The density, the spin and orbital moments and the elements' shares have a Gaussian smearing of 0.1 eV. The PAW data and the cutoff, of 561 eV, are the defaults of the DFT code."]}, "run_times": {"this_property": ["r²SCAN single point (16 atoms, 256 k-points, spin-polarised): 60 s on 4 vCPUs (Intel Xeon).", "NumPy and SciPy, dipolar sum over the spin density: 8 s on 4 vCPUs (Intel Xeon).", "r²SCAN single point with force-theorem magnetic anisotropy, continued from the converged state, 2 runs (16 atoms, 256 k-points, spin-polarised): 2.6 min and 11 min (2,048-point k-mesh for the non-self-consistent bands) on 4 vCPUs (Intel Xeon).", "Together these used 60 vCPU-minutes."]}}